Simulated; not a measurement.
{"formula": "C11H8FNO", "space_group": "P-1", "property": "orbital make-up of the electronic states", "method": {"name": "r²SCAN+rVV10, with Löwdin's projections of the states", "program": "our DFT code", "known_error": "In our tests on 61 crystals, our DFT code and VASP agreed within 0.05 eV on a centre and 1 point on a share nine times in ten, but another choice of orbitals often changes a share by 10 to 60% of itself, and typically moves a centre by 0.1 eV, or by 0.3 for an early metal's d and 0.7 for a metal's p."}, "notes": ["Our DFT code projects the states on free atoms' orbitals, made orthogonal by Löwdin's method, and our own script averages over energy, so counts and shares are approximate.", "A shell's centre is the mean energy of the middle 80% of its filled states, over all its element's atoms, and its marks are the means around their 10% and 90% points. Its count includes its share of the bonds, so a formally empty shell has one too.", "Energies are from the valence-band top, and states are counted down to −12 eV. A shell may have gaps between its marks, so its centre is a mean and needn't be a level. Weight in a distant band can pull a mark far out, and the centre too.", "The shares of the highest filled and the lowest empty state are means over any states that are degenerate with them. Those within 0.3 eV can differ, since a flatter band nearby can outweigh that state.", "The rest of the states lies in shells that aren't named, such as most elements' outer s, or in no orbital, as between the atoms.", "The remaining notes are on the crystal's structure and ground state.", "In a crystal of molecules, the gap in r²SCAN+rVV10 was typically 35 to 45% narrower than by G₀W₀ in our tests."], "caution": "Some of these results are doubtful; see the notes after them.", "values": {"filled_shells": {"C 2p": {"electrons_per_atom": 2.7, "centre_eV": -5.19, "lower_mark_eV": -10.0, "upper_mark_eV": -1.1}, "H 1s": {"electrons_per_atom": 0.7, "centre_eV": -6.71, "lower_mark_eV": -10.4, "upper_mark_eV": -4.0}, "O 2p": {"electrons_per_atom": 4.6, "centre_eV": -3.5, "lower_mark_eV": -7.0, "upper_mark_eV": -0.9}, "N 2p": {"electrons_per_atom": 3.5, "centre_eV": -6.07, "lower_mark_eV": -10.0, "upper_mark_eV": -1.2}, "F 2p": {"electrons_per_atom": 5.3, "centre_eV": -6.5, "lower_mark_eV": -9.7, "upper_mark_eV": -3.7}}, "shares_within_0.3_eV_of_the_valence_band_top_percent": {"C 2p": 88, "O 2p": 11, "the rest": 1}, "shares_within_0.3_eV_of_the_conduction_band_bottom_percent": {"C 2p": 72, "O 2p": 17, "N 2p": 6, "F 2p": 1, "the rest": 4}, "shares_of_the_highest_filled_state_percent": {"C 2p": 87, "O 2p": 11, "the rest": 1}, "shares_of_the_lowest_empty_state_percent": {"C 2p": 70, "O 2p": 18, "N 2p": 6, "F 2p": 1, "the rest": 4}}, "structure": {"cell": {"a": 3.699, "b": 10.634, "c": 10.818, "alpha": 100.02, "beta": 95.02, "gamma": 99.68}, "sites": [["C", "2i", 0.0194, 0.3723, 0.3689], ["C", "2i", 0.0597, 0.8101, 0.5303], ["C", "2i", 0.0905, 0.3193, 0.4748], ["C", "2i", 0.126, 0.8272, 0.0158], ["C", "2i", 0.1414, 0.8458, 0.1474], ["C", "2i", 0.1913, 0.7037, 0.7403], ["C", "2i", 0.2763, 0.888, 0.6354], ["C", "2i", 0.244, 0.7101, 0.9743], ["C", "2i", 0.2691, 0.6412, 0.85], ["C", "2i", 0.268, 0.74, 0.1836], ["C", "2i", 0.3376, 0.8338, 0.7413], ["H", "2i", 0.0314, 0.8889, 0.9557], ["H", "2i", 0.0575, 0.9237, 0.2096], ["H", "2i", 0.1332, 0.4729, 0.3685], ["H", "2i", 0.2575, 0.3759, 0.56], ["H", "2i", 0.3182, 0.7169, 0.276], ["H", "2i", 0.393, 0.988, 0.6338], ["H", "2i", 0.4342, 0.578, 0.0831], ["H", "2i", 0.5071, 0.8931, 0.8246], ["O", "2i", 0.3486, 0.531, 0.8311], ["N", "2i", 0.325, 0.6596, 0.0798], ["F", "2i", 0.0086, 0.1373, 0.5725]], "relaxed_in": "r²SCAN+rVV10", "starting_structure": "a measured one from the Crystallography Open Database"}, "ground_state": {"method": "r²SCAN+rVV10", "program": "our DFT code", "energy_above_hull_meV_per_atom": 262, "magnetic_order": "none"}, "notes_on_the_results": {"notes": ["What a shell has below the lowest energy that is counted, as in the 2s bands of N, O and F, is left out, so its count can be short. That limit may run through a band here, so the marks and centres of C 2p and H 1s may depend on it.", "The remaining notes are on the crystal's structure and ground state.", "Its volume ends 9% smaller than in the measured structure from which it began. The calculation leaves out thermal and zero-point expansion."]}, "run_times": {"this_property": ["Our DFT code, r²SCAN+rVV10 single point with density of states (44 atoms, 63 k-points, 540-point k-mesh for the density of states): 82 s on 16 vCPUs (AMD EPYC)."]}}